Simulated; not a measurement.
{"formula": "KCl", "space_group": "Fm-3m", "property": "sound speeds, the Debye temperature, and rough estimates of the thermal conductivity", "method": {"name": "Christoffel's equation for sound, starting from the crystal as relaxed in SCAN", "program": "VASP 6.6.1", "run_in": "SCAN", "by_quantity": ["Debye temperature, longitudinal speed of sound, transverse speed of sound: SCAN, from the elastic constants"], "in_general": "The elastic constants, from strained cells in the ground state's own method, give the speeds and the Debye temperature. Cahill's model gives the conductivity of a glass, and Slack's formula a rough one for the crystal, with no scattering calculated and the anharmonicity guessed from Poisson's ratio. In our test on 51 measured crystals, with r²SCAN's elastic constants, Slack's was typically off by a factor of 2.6, either way. The ground state's own program gives the stresses. Our own scripts fit the elastic constants to them, and apply the published formulas."}, "values": {"longitudinal_sound_speed_of_a_polycrystal_in_km/s": 4.26, "shear_sound_speed_of_a_polycrystal_in_km/s": 2.38, "Debye_mean_of_the_sound_speeds_in_km/s": 2.55, "highest_sound_speed_in_any_direction_in_km/s": 5.04, "lowest_sound_speed_in_any_direction_in_km/s": 1.86, "acoustic_impedance_of_a_polycrystal_in_MRayl": 8.6, "Debye_temperature_from_the_elastic_constants_in_K": 243, "least_lattice_thermal_conductivity_at_300_K_by_Cahill's_model_in_W/(m_K)": 0.49, "lattice_thermal_conductivity_at_300_K_by_Slack's_formula_in_W/(m_K)": 4.2}, "structure": {"cell": {"a": 6.246}, "sites": [["K", "4a", 0, 0, 0], ["Cl", "4b", 0.5, 0.5, 0.5]], "relaxed_in": "SCAN", "starting_structure": "a measured one from the Crystallography Open Database"}, "notes_on_the_results": {"notes": ["Sound, from the elastic constants by VASP's SCAN: in a polycrystal 4.26 km/s lengthwise and 2.38 in shear, from a bulk modulus of 21.5 GPa, a shear modulus of 11.5 GPa and a density of 2.03 g/cm³. Its acoustic impedance is 8.6 MRayl.", "The three waves' speeds in km/s are 5.04, 1.86 and 1.86 along a. Over all directions they range from 1.86 to 5.04.", "Debye temperature: 243 K, from a mean speed of 2.55 km/s, which is over the single crystal's directions and weights the slowest waves most.", "Cahill's model gives 0.49 W/(m K) at 300 K for the conductivity that its lattice would have as a glass, which is roughly the least that it could have.", "Slack's formula gives 4.2 W/(m K) at 300 K, for 2 atoms in the primitive cell and a Grüneisen parameter of 1.62, which is only guessed from Poisson's ratio, 0.27. No scattering of phonons was calculated."]}, "run_times": {"this_calculation": ["The learned potential PET-OMat, finite-difference Hessian to precondition DFT's relaxation, 2 runs (2 atoms): 1 s each on 4 vCPUs (Intel Xeon).", "VASP, SCAN relaxation in a fixed cell for the elastic constants, 2 runs (2 atoms, 7×7×7 k-mesh, 1 step): 29 to 31 s each on 4 vCPUs (Intel Xeon).", "Together these used 4.1 vCPU-minutes."]}}